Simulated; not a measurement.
{"formula": "YPd4AuAl2", "space_group": "I4/mmm", "property": "plasma frequency and Fermi velocity", "method": {"name": "r²SCAN", "program": "The DFT code and BoltzTraP2 26.3.1", "known_error": "In our tests on 28 metals, its plasma frequencies missed the measured ones by 13% in the median and were mostly too high, most of all in the magnets Fe and FeSn, at 1.7 and 2.6 times the measured."}, "notes": ["BoltzTraP2 interpolated the bands from 387 irreducible k-points. The sums over the Fermi surface are at 300 K, without spin–orbit coupling. The plasma frequency is Drude's, unscreened. All electrons are taken to have one mean free path λ, which isn't calculated. Correlations that make electrons heavier are left out."], "values": {"plasma_frequency_eV": 4.08, "rms_fermi_velocity_1e5_m_per_s": 6.99, "resistivity_times_mean_free_path_1e-16_ohm_m2": 21.8, "lowest_plasma_frequency_eV": 2.85, "highest_plasma_frequency_eV": 4.57, "resistivity_times_mean_free_path_along_best_axis_1e-16_ohm_m2": 17.4, "resistivity_times_mean_free_path_along_worst_axis_1e-16_ohm_m2": 43.0}, "structure": {"cell": {"a": 4.205, "c": 14.531}, "sites": [["Y", "2a", 0, 0, 0], ["Pd", "8g", 0, 0.5, 0.1452], ["Au", "2b", 0, 0, 0.5], ["Al", "4e", 0, 0, 0.2526]], "relaxed_in": "r²SCAN", "starting_structure": "a calculated one, made by putting other elements into a structure from the Materials Project or the Crystallography Open Database and relaxing it with the learned potential PET-OMat"}, "ground_state": {"method": "r²SCAN", "program": "dft", "energy_above_hull_meV_per_atom": 0, "magnetic_order": "none"}, "notes_on_the_results": {"notes": ["The plasma frequency is 4.57 eV in the ab plane and 2.85 along c, with a root mean square of 4.08. On their own k-mesh, these sums have 0.21 states per eV and atom at the Fermi level.", "The resistivity times λ is 17.4 × 10⁻¹⁶ Ω m² in the ab plane and 43.0 along c, with a harmonic mean of 21.8."]}, "run_times": {"this_property": ["r²SCAN single point with band energies, 2 runs (8 atoms, 400 k-points): 12 s (bands at 65 k-points) and 21 s (bands at 161 k-points) on 4 vCPUs (AMD EPYC).", "r²SCAN single point with band energies, 3 runs (8 atoms, 400 k-points): from 10 s (bands at 320 k-points) to 13 s (bands at 387 k-points) on 16 vCPUs (AMD EPYC), summing to 35 s.", "BoltzTraP2, band interpolation and Boltzmann transport, 3 runs (8 atoms, 5 bands): from 9 s (65 irreducible k-points) to 9 s (387 irreducible k-points) on 4 vCPUs (Intel Xeon), summing to 27 s.", "Together these used 13 vCPU-minutes."]}}